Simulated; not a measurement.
{"formula": "Ti7NbN8", "space_group": "Fm-3m", "property": "electron–phonon coupling and superconductivity", "method": {"name": "Harmonic phonons and their coupling to the electrons by linear response in r²SCAN, without spin–orbit coupling, and then the isotropic Eliashberg equations, with an assumed μ* of 0.13, the conventional value (arXiv:cond-mat/9604124), which we take at the phonons' root mean square energy", "program": "dft", "known_error": "In our tests on 39 superconductors it gave 0.3 to 5.5 times the measured transition temperature, and typically 1.3 times, on 20 its λ was typically 1.5 times the value inferred from experiment, and a few metals that hardly superconduct, or don't, got transitions of up to 12 K."}, "notes": ["The mesh of phonons stands for a supercell 12 Å wide. The electrons' smearing of 0.4 eV, with which the phonons were calculated, can hide a weak charge-density wave.", "Our own script gets the gap at 0 K, which is Δ and not 2Δ, from the isotropic transition by Mitrović's fit, the coherence length from that gap, and the penetration depth from λ and the plasma energy, as means over directions for a crystal without defects."], "structure": {"cell": {"a": 8.515}, "sites": [["Ti", "4a", 0, 0, 0], ["Ti", "24d", 0, 0.25, 0.25], ["Nb", "4b", 0.5, 0.5, 0.5], ["N", "8c", 0.25, 0.25, 0.25], ["N", "24e", 0.2461, 0, 0]], "relaxed_in": "r²SCAN", "starting_structure": "an ordered model of a disordered alloy, made by putting other elements into a structure from the Materials Project or the Crystallography Open Database and relaxing it with the learned potential PET-OMat"}, "values": {"electron_phonon_coupling_lambda": 0.99, "lambda_by_the_element_that_moves": {"Ti": 0.61, "Nb": 0.17, "N": 0.21}, "three_lowest_branches_share_of_lambda_percent": 21, "most_strongly_coupled_share_of_the_zone_that_gives_half_of_lambda_percent": 46, "superconducting_temperature_K": 18, "superconducting_temperature_at_other_mu_star_K": {"0.10": 22, "0.16": 15}, "superconducting_temperature_anisotropic_K": 19, "superconducting_temperature_by_mcmillans_formula_K": 19, "superconducting_temperature_by_allen_and_dynes_formula_K": 20, "superconducting_gap_meV": 3.0, "gap_spread_percent": 37, "london_penetration_depth_nm": 40, "coherence_length_nm": 23, "sommerfeld_coefficient_with_phonon_enhancement_mJ_per_K2_per_mol_of_formula_units": 30, "states_of_both_spins_at_fermi_level_per_eV_per_atom": 0.4, "plasma_energy_eV": 7.0, "root_mean_square_fermi_speed_1e6_m_per_s": 0.67, "coupling_weighted_logarithmic_mean_phonon_energy_meV": 28, "coupling_weighted_root_mean_square_phonon_energy_meV": 36, "lambda_times_mean_square_phonon_energy_meV2": 1300, "phonon_energy_below_which_half_of_lambda_lies_meV": 24, "highest_phonon_energy_meV": 78}, "ground_state": {"method": "r²SCAN", "program": "dft", "energy_above_hull_meV_per_atom": 27, "magnetic_order": "none"}, "notes_on_the_results": {"notes": ["The anisotropic transition temperature is from equations that let the gap vary over the Fermi surface, and follow the density of states away from the Fermi level. At a quarter of that temperature, the middle 90% of the states at the Fermi level have gaps of 2.52 to 3.67 meV, a spread of 37% of their mean.", "With an eighth of the points on the mesh for the Fermi surface, λ comes out 15% higher, and the transition 5.4 K higher. That is usually mostly the coarser mesh's own error, and no error bar. The full mesh's density of states is within 3% of the converged one. The phonons' own mesh wasn't refined."]}, "run_times": {"this_property": ["r²SCAN single point, 2 runs (16 atoms): 4 s (4×4×4 k-mesh) and 10 s (8×8×8 k-mesh) on 4 vCPUs (AMD EPYC).", "r²SCAN relaxation (16 atoms, 6×6×6 k-mesh, 2 steps): 8 s on 4 vCPUs (AMD EPYC).", "r²SCAN relaxation (16 atoms, 8×8×8 k-mesh, 4 steps): 13 s on 16 vCPUs (Intel Xeon).", "r²SCAN DFPT electron–phonon coupling with its ground state, Boltzmann resistivity and Eliashberg equations (16 atoms, 6×6×6 k-mesh, 2×2×2 q-mesh, 14×14×14 fine k- and q-mesh): 48 min on 60 vCPUs (Intel Xeon).", "Together these used 48 vCPU-hours."]}}